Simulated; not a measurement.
{"formula": "Sc8Te4Se3S", "space_group": "R-3m", "property": "relaxed structure and formation energy", "method": {"name": "r²SCAN", "program": "dft", "known_error": "On compounds other than oxides and halides in our tests, it missed measured formation enthalpies by 0.06 eV per atom and volumes by 1.6% on average. Its competing phases and elements may have used any of our builds. Put on one zero, their energies agreed within 0.13 meV per atom in nine of ten, but about one magnetic run in fifty ended in another state."}, "notes": ["A learned potential took the relaxation's first steps, and DFT finished it. No distortion of lower symmetry was looked for, except any that an order of spins or orbitals brings, so the crystal may be unstable against one.", "The values with spin–orbit coupling rest on a further run, with no atom moved. All the others leave it out.", "The hull is built from a list of measured and predicted phases of these elements, in the same method. Most of those were relaxed by a learned potential and then loosely by DFT, which in a few left the potential's cell as it was.", "In our tests the cohesive energies of 22 transition metals missed by 0.4 eV per atom on average, and a compound carries its elements' errors in proportion.", "The states at the Fermi level are averaged over about 0.1 eV.", "A label such as Sc1 counts that element's sites, in the structure's order.", "Our list of phases has no other structure of this formula, so none was compared."], "structure": {"cell": {"a": 7.935, "c": 19.791}, "sites": [["Sc", "6c", 0, 0, 0.2378], ["Sc", "18h", 0.1556, 0.8444, 0.5684], ["Te", "3a", 0, 0, 0], ["Te", "9e", 0.5, 0, 0], ["Se", "9d", 0.5, 0, 0.5], ["S", "3b", 0, 0, 0.5]], "relaxed_in": "r²SCAN", "before_relaxation": {"source": "a calculated one from the Alexandria database", "space_group": "R-3m", "cell": {"a": 7.953, "c": 19.806}, "sites": [["Sc", "6c", 0, 0, 0.2373], ["Sc", "18h", 0.1569, 0.8431, 0.5686], ["Te", "3a", 0, 0, 0], ["Te", "9e", 0.5, 0, 0], ["Se", "9d", 0.5, 0, 0.5], ["S", "3b", 0, 0, 0.5]]}}, "values": {"formation_energy_eV_per_atom": -1.594, "energy_above_hull_meV_per_atom": 54, "cohesive_energy_eV_per_atom": 4.83, "band_gap_eV": 0.0, "states_at_fermi_level_per_eV_per_atom": 0.43, "unenhanced_sommerfeld_coefficient_mJ_per_K2_per_mol_of_atoms": 1.02, "density_g_per_cm3": 5.26, "volume_Å3_per_atom": 22.48, "magnetic_order": "none", "formation_energy_with_spin_orbit_eV_per_atom": -1.588, "band_gap_with_spin_orbit_eV": 0.0, "states_at_fermi_level_with_spin_orbit_per_eV_per_atom": 0.43, "dimensions_of_bonding": 3, "is_polar": false, "nearest_neighbours_Å": {"Sc–S": 2.53, "Sc–Se": 2.69, "Sc–Te": 2.95}, "neighbours": {"Sc1": "3 Se at 2.69 Å, 3 Te at 2.97 Å and 3 Sc at 3.69 Å [ScSe₃Te₃ octahedron, angles 84 to 95°]", "Sc2": "1 S at 2.53 Å, 2 Se at 2.73 Å, 3 Te (2 at 2.95 and 1 at 3.12 Å) and 5 Sc (2 at 3.45, 1 at 3.69 and 2 at 3.70 Å) [ScSSe₂Te₃ octahedron, angles 82 to 98°]", "Te1": "6 Sc at 3.12 Å", "Te2": "6 Sc (4 at 2.95 and 2 at 2.97 Å)", "Se": "6 Sc (2 at 2.69 and 4 at 2.73 Å)", "S": "6 Sc at 2.53 Å"}, "lowest_mixture_of_other_formulas": [{"formula": "Sc2TeSe", "space_group": "P6_3/mmc", "share_of_atoms": 0.75, "formation_energy_eV_per_atom": -1.611, "structure_is_by_analogy": true}, {"formula": "Sc2TeS", "space_group": "P6_3/mmc", "share_of_atoms": 0.25, "formation_energy_eV_per_atom": -1.759, "structure_is_by_analogy": true}], "energy_above_that_mixture_meV_per_atom": 54}, "notes_on_the_results": {"notes": ["Through its 3 Te and 3 Se, Sc1 shares edges with 12 Sc, and corners with 6 Sc (Sc–Se/Te–Sc 180°). Through its 3 Te, 2 Se and 1 S, Sc2 shares edges with 12 Sc, and corners with 6 Sc (Sc–S/Se/Te–Sc 180°).", "The formation energy is relative to hcp Sc (ferromagnetic in r²SCAN, unlike the real metal; the moments lower that metal by about 40 meV per Sc atom), trigonal Te, trigonal Se and orthorhombic S₈.", "No lower state came from starting with parallel or opposed spins."]}, "run_times": {"relaxation_and_ground_state": ["The learned potential PET-MAD, first guess at the structure, which DFT may not use (16 atoms): 19 s on 4 vCPUs (Intel Xeon).", "r²SCAN single point, 8 runs (16 atoms): from 21 s (3×3×3 k-mesh, spin-polarised) to 63 s (98 k-points, spin-polarised, light settings) on 4 vCPUs, summing to 5.0 min.", "r²SCAN single point, 3 runs: from 12 s (32 atoms, 49 k-points, spin-polarised, light settings) to 20 s (16 atoms, 700 k-points) on 16 vCPUs, summing to 46 s.", "r²SCAN relaxation (16 atoms, 5×5×5 k-mesh, 7 steps): 20 s on 16 vCPUs (AMD EPYC).", "r²SCAN single point with band energies (16 atoms, 5×5×5 k-mesh, bands at 90 k-points): 19 s on 16 vCPUs (AMD EPYC).", "r²SCAN single point with density of states (16 atoms, 4×4×4 k-mesh, 8×8×8 k-mesh for the density of states): 9 s on 16 vCPUs (AMD EPYC).", "r²SCAN+SOC single point with density of states (16 atoms, 4×4×4 k-mesh, 8×8×8 k-mesh for the density of states): 61 s on 16 vCPUs (Intel Xeon).", "Together these used 63 vCPU-minutes."]}}